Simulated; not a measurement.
{"formula": "LiMn(SO4)(OH)", "space_group": "P2_1/c", "property": "phonon spectrum", "method": {"name": "harmonic phonons by finite displacements in r²SCAN+U", "program": "The DFT code for the forces and phonopy 4.13 for the interpolation, with our own scripts for the force constants and sums", "known_error": "In our tests of r²SCAN on magnetic insulators, mostly with a U, the highest optical frequency at Γ, without any longitudinal shift, was typically 1% from the measured one and at worst 35% (17 crystals), and the entropy, which lacks the spins' part, up to 22% too low (4)."}, "notes": ["The force constants are from frozen waves at 8 distinct wavevectors, on a superlattice that is at least 11 Å across.", "The LO–TO splitting is from Born charges and ε∞ found by perturbation theory with PBEsol+U, on the crystal as relaxed in PBEsol+U, with a U of 3.9 eV on Mn, so the longitudinal modes and the highest frequency are less sure than the rest.", "The optical frequencies at Γ are without the shift of the longitudinal modes.", "The sums over the modes are given whether or not the crystal survives to each temperature, and leave out anharmonicity, thermal expansion and the spins' part.", "An instability between the calculated wavevectors could be missed, as could a weak one to a uniform strain.", "The Debye temperature is that of a Debye spectrum with the same mean frequency, and can lie far from the usual one, which rests on the sound waves.", "The dispersion's lines are in the reciprocal axes of the conventional cell, and run from Γ up to the wave that doubles the primitive cell. A point with * is interpolated, which is least sure for the lowest branches, and can make a real mode imaginary. At ζ = 0 the longitudinal modes have their shift for that direction. Only the lowest and the highest modes are listed, and … stands for the rest.", "Wavevectors q are in the reciprocal axes of the conventional cell.", "The remaining notes are on the crystal's structure and ground state.", "In our tests on oxides of divalent Mn or Ni, the gap in r²SCAN with a U was mostly too narrow, by up to 1.8 eV.", "r²SCAN+U can choose the wrong magnetic order, or give one to a crystal that really has none."], "structure": {"cell": {"a": 9.669, "b": 5.541, "c": 7.576, "beta": 109.87}, "sites": [["Li", "4e", 0.078, 0.0644, 0.3154], ["Mn", "4e", 0.4392, 0.2327, 0.371], ["H", "4e", 0.3249, 0.5039, 0.0927], ["S", "4e", 0.2055, 0.5643, 0.5094], ["O", "4e", 0.0961, 0.0831, 0.8662], ["O", "4e", 0.1522, 0.6866, 0.0057], ["O", "4e", 0.2324, 0.0429, 0.1979], ["O", "4e", 0.3471, 0.5627, 0.4703], ["O", "4e", 0.4218, 0.0691, 0.6241]], "relaxed_in": "r²SCAN+U (U = 1.7 eV on Mn)", "starting_structure": "a measured one from the Crystallography Open Database"}, "values": {"has_imaginary_modes": false, "highest_frequency_cm-1": 3593, "optical_frequencies_at_gamma_cm-1": [85, 93, 97, 101, 106, 115, 121, 125, 126, 130, 138, 142, 145, 145, 148, 150, 167, 168, 171, 176, 179, 182, 183, 185, 200, 204, 207, 209, 212, 217, 229, 236, 237, 291, 313, 314, 325, 326, 329, 336, 339, 349, 357, 360, 361, 362, 365, 386, 405, 407, 413, 421, 422, 422, 442, 445, 453, 455, 460, 466, 469, 493, 494, 499, 504, 600, 604, 605, 612, 616, 617, 624, 625, 630, 636, 638, 641, 853, 857, 858, 859, 911, 917, 918, 919, 979, 981, 988, 988, 1055, 1065, 1070, 1101, 1106, 1132, 1137, 1148, 1159, 1163, 1166, 1168, 3578, 3579, 3580, 3589], "highest_longitudinal_frequency_at_gamma_cm-1": 3593, "frequencies_at_zone_boundary_cm-1": {"q = (1/2, 0, 0)": [35, 45, 66, 73, 89, 105, 107, 114, 118, 118, 119, 121, 130, 130, 140, 143, 146, 149, 156, 158, 166, 175, 175, 178, 184, 187, 189, 194, 207, 208, 210, 218, 221, 221, 230, 255, 296, 313, 321, 325, 326, 329, 335, 340, 343, 356, 357, 359, 365, 378, 381, 407, 408, 422, 422, 427, 429, 443, 455, 458, 462, 462, 469, 474, 489, 496, 500, 513, 602, 603, 604, 611, 617, 621, 622, 627, 630, 638, 640, 650, 853, 857, 858, 858, 910, 917, 918, 919, 984, 984, 986, 989, 1066, 1073, 1074, 1094, 1131, 1137, 1149, 1154, 1163, 1166, 1167, 1181, 3578, 3579, 3589, 3590], "q = (1/2, 0, 1/2)": [58, 58, 70, 70, 104, 104, 105, 105, 109, 109, 125, 125, 136, 136, 145, 145, 148, 148, 161, 161, 163, 163, 177, 177, 184, 184, 194, 194, 204, 204, 211, 211, 223, 223, 234, 234, 307, 307, 312, 312, 327, 327, 336, 336, 361, 361, 363, 363, 377, 377, 406, 406, 411, 411, 419, 419, 428, 428, 455, 455, 458, 458, 466, 466, 495, 495, 499, 499, 605, 605, 608, 608, 620, 620, 624, 624, 635, 635, 639, 639, 862, 862, 866, 866, 914, 914, 920, 920, 984, 984, 986, 986, 1071, 1071, 1105, 1105, 1128, 1128, 1143, 1143, 1152, 1152, 1176, 1176, 3580, 3580, 3583, 3583], "q = (0, 0, 1/2)": [67, 67, 75, 75, 106, 106, 111, 111, 113, 113, 124, 124, 126, 126, 145, 145, 150, 150, 160, 160, 160, 160, 168, 168, 179, 179, 194, 194, 200, 200, 212, 212, 226, 226, 239, 239, 308, 308, 312, 312, 326, 326, 338, 338, 358, 358, 363, 363, 377, 377, 398, 398, 412, 412, 420, 420, 442, 442, 452, 452, 466, 466, 467, 467, 493, 493, 499, 499, 604, 604, 609, 609, 620, 620, 624, 624, 632, 632, 641, 641, 863, 863, 865, 865, 913, 913, 920, 920, 980, 980, 988, 988, 1061, 1061, 1101, 1101, 1132, 1132, 1143, 1143, 1153, 1153, 1184, 1184, 3579, 3579, 3584, 3584], "q = (1/2, 1/2, 1/2)": [82, 82, 97, 97, 97, 97, 106, 106, 110, 110, 136, 136, 140, 140, 140, 140, 147, 147, 161, 161, 164, 164, 166, 166, 181, 181, 195, 195, 208, 208, 212, 212, 229, 229, 232, 232, 310, 310, 320, 320, 331, 331, 339, 339, 339, 339, 361, 361, 377, 377, 379, 379, 400, 400, 420, 420, 439, 439, 447, 447, 461, 461, 477, 477, 498, 498, 500, 500, 607, 607, 610, 610, 618, 618, 628, 628, 638, 638, 645, 645, 860, 860, 862, 862, 928, 928, 930, 930, 987, 987, 988, 988, 1061, 1061, 1079, 1079, 1121, 1121, 1123, 1123, 1172, 1172, 1206, 1206, 3581, 3581, 3584, 3584], "q = (0, 1/2, 0)": [83, 83, 88, 88, 99, 99, 104, 104, 117, 117, 126, 126, 130, 130, 140, 140, 148, 148, 156, 156, 165, 165, 170, 170, 184, 184, 201, 201, 205, 205, 213, 213, 222, 222, 246, 246, 307, 307, 319, 319, 324, 324, 338, 338, 354, 354, 357, 357, 374, 374, 382, 382, 401, 401, 429, 429, 442, 442, 450, 450, 461, 461, 468, 468, 496, 496, 501, 501, 604, 604, 611, 611, 621, 621, 625, 625, 639, 639, 646, 646, 855, 855, 857, 857, 922, 922, 932, 932, 982, 982, 991, 991, 1056, 1056, 1084, 1084, 1120, 1120, 1134, 1134, 1163, 1163, 1211, 1211, 3581, 3581, 3585, 3585], "q = (0, 1/2, 1/2)": [84, 84, 90, 90, 95, 95, 110, 110, 117, 117, 125, 125, 139, 139, 144, 144, 153, 153, 158, 158, 159, 159, 168, 168, 185, 185, 194, 194, 206, 206, 214, 214, 228, 228, 233, 233, 314, 314, 316, 316, 332, 332, 336, 336, 341, 341, 359, 359, 378, 378, 379, 379, 396, 396, 431, 431, 432, 432, 446, 446, 462, 462, 474, 474, 502, 502, 502, 502, 607, 607, 611, 611, 619, 619, 625, 625, 639, 639, 645, 645, 861, 861, 862, 862, 924, 924, 934, 934, 981, 981, 990, 990, 1054, 1054, 1080, 1080, 1117, 1117, 1128, 1128, 1168, 1168, 1210, 1210, 3582, 3582, 3584, 3584], "q = (1/2, 1/2, 0)": [85, 85, 94, 94, 97, 97, 108, 108, 109, 109, 122, 122, 131, 131, 141, 141, 149, 149, 158, 158, 164, 164, 173, 173, 186, 186, 202, 202, 207, 207, 214, 214, 215, 215, 243, 243, 311, 311, 318, 318, 325, 325, 330, 330, 355, 355, 357, 357, 376, 376, 382, 382, 403, 403, 427, 427, 439, 439, 450, 450, 458, 458, 466, 466, 497, 497, 506, 506, 604, 604, 610, 610, 621, 621, 627, 627, 639, 639, 645, 645, 855, 855, 857, 857, 924, 924, 929, 929, 986, 986, 988, 988, 1064, 1064, 1081, 1081, 1118, 1118, 1129, 1129, 1167, 1167, 1209, 1209, 3581, 3581, 3585, 3585]}, "dispersion_cm-1": {"(ζ, 0, 0)": {"ζ = 0": [0, 0, 0, 85, 93, 97, 101, 107, 115, 121, 125, 126, 130, 138, 142, 145, 148, "…", 1178, 3579, 3580, 3589, 3593], "ζ = 1/4*": [22, 28, 52, 82, 82, 101, 103, 113, 114, 119, 123, 128, 129, 134, 141, "…", 1179, 3579, 3580, 3589, 3592], "ζ = 1/2": [35, 45, 66, 73, 89, 105, 107, 114, 118, 118, 119, 121, 130, 131, 140, "…", 1181, 3579, 3579, 3589, 3590]}, "(0, ζ, 0)": {"ζ = 0": [0, 0, 0, 85, 93, 97, 101, 106, 121, 122, 125, 128, 130, 138, 142, 145, 146, "…", 1216, 3579, 3580, 3589, 3590], "ζ = 1/4*": [42, 49, 74, 90, 98, 100, 104, 112, 112, 116, 119, 125, 134, 140, 140, "…", 1219, 3579, 3581, 3585, 3589], "ζ = 1/2": [83, 83, 88, 88, 99, 99, 104, 104, 117, 117, 126, 126, 130, 130, 140, 140, 148, 148, 156, 156, 165, 165, 170, 170, 184, 184, 201, 201, 205, 205, "…", 1134, 1134, 1163, 1163, 1211, 1211, 3581, 3581, 3585, 3585]}, "(0, 0, ζ)": {"ζ = 0": [0, 0, 0, 85, 93, 97, 101, 112, 115, 121, 125, 126, 130, 138, 142, 145, 148, "…", 1184, 3579, 3580, 3580, 3589], "ζ = 1/4*": [38, 40, 64, 79, 100, 102, 106, 110, 111, 116, 119, 125, 136, 137, 140, "…", 1186, 3579, 3580, 3581, 3588], "ζ = 1/2": [67, 67, 75, 75, 106, 106, 111, 111, 113, 113, 124, 124, 126, 126, 145, 145, 150, 150, 160, 160, 160, 160, 168, 168, 179, 179, 194, 194, 200, 200, "…", 1143, 1143, 1153, 1153, 1185, 1185, 3579, 3579, 3584, 3584]}}, "density_of_states": {"bin_width_cm-1": 200, "percent_of_modes": [26, 22, 15, 11, 11, 10, 1, 0, 0, 0, 0, 0, 0, 0, 0, 0, 0, 4]}, "mean_frequency_cm-1": 600, "mean_frequency_by_element_cm-1": {"Li": 379, "Mn": 182, "H": 1708, "S": 683, "O": 489}, "debye_temperature_of_the_mean_frequency_K": 1151, "widest_gap_cm-1": 2359, "branch_groups": [{"branches": 36, "range_cm-1": [0, 255], "kinetic_energy_percent": {"O": 57, "Mn": 28, "S": 11}}, {"branches": 28, "range_cm-1": [291, 479], "kinetic_energy_percent": {"O": 56, "Li": 35}}, {"branches": 4, "range_cm-1": [489, 519], "kinetic_energy_percent": {"O": 84, "Li": 14}}, {"branches": 12, "range_cm-1": [600, 651], "kinetic_energy_percent": {"O": 76, "S": 20}}, {"branches": 4, "range_cm-1": [853, 872], "kinetic_energy_percent": {"H": 93}}, {"branches": 4, "range_cm-1": [910, 938], "kinetic_energy_percent": {"H": 91}}, {"branches": 4, "range_cm-1": [979, 991], "kinetic_energy_percent": {"O": 95}}, {"branches": 12, "range_cm-1": [1054, 1219], "kinetic_energy_percent": {"O": 55, "S": 43}}, {"branches": 4, "range_cm-1": [3578, 3593], "kinetic_energy_percent": {"H": 94}}], "zero_point_energy_meV_per_atom": 111.6, "vibrational_free_energy_meV_per_atom": {"50 K": 111, "100 K": 110, "200 K": 103, "298 K": 89, "600 K": 17, "1000 K": -127}, "vibrational_entropy_J_per_K_mol_atoms": {"50 K": 1.0, "100 K": 4.0, "200 K": 10.4, "298 K": 16.0, "600 K": 28.9, "1000 K": 40.1}, "isochoric_heat_capacity_J_per_K_mol_atoms": {"50 K": 2.5, "100 K": 6.5, "200 K": 12.2, "298 K": 15.8, "600 K": 20.8, "1000 K": 22.8}, "isochoric_specific_heat_at_298_K_J_per_g_K": 0.81, "mean_on_site_force_constant_N_per_m": {"Li": 64, "Mn": 141, "H": 270, "S": 1239, "O": 361}, "rms_displacement_along_one_axis_at_298_K_Å": {"Li": 0.125, "Mn": 0.096, "H": 0.154, "S": 0.085, "O": 0.108}, "rms_displacement_along_one_axis_at_0_K_Å": {"Li": 0.086, "Mn": 0.047, "H": 0.13, "S": 0.043, "O": 0.062}, "rms_displacement_by_axis_at_298_K_Å": {"Li": {"a": 0.132, "b": 0.116, "c": 0.135}, "Mn": {"a": 0.105, "b": 0.091, "c": 0.09}, "H": {"a": 0.135, "b": 0.157, "c": 0.17}, "S": {"a": 0.084, "b": 0.085, "c": 0.089}, "O": {"a": 0.107, "b": 0.107, "c": 0.111}}}, "ground_state": {"method": "r²SCAN+U", "program": "dft", "energy_above_hull_meV_per_atom": 0, "magnetic_order": "antiferromagnetic"}, "notes_on_the_results": {"notes": ["The zone's boundary is listed only where a wave doubles the cell. The softest mode there has 43% of its kinetic energy on Mn, 39% on O and 14% on S, and moves the atoms mostly along c.", "The forces are those of its calculated antiferromagnetic order at 0 K."]}, "run_times": {"this_property": ["r²SCAN+U single point, 247 runs (spin-polarised): from 12 s (36 atoms, 32 k-points) to 50 s (72 atoms, 16 k-points) on 16 vCPUs (AMD EPYC), summing to 2.3 h.", "PBEsol+U single point, 2 runs (36 atoms, spin-polarised): 11 s (24 k-points) and 29 s (100 k-points) on 16 vCPUs (AMD EPYC).", "PBEsol+U relaxation (36 atoms, 24 k-points, spin-polarised, 8 steps): 24 s on 16 vCPUs (AMD EPYC).", "PBEsol+U single point with band energies, 2 runs (36 atoms, 100 k-points, spin-polarised): 41 s (bands at 36 k-points) and 59 s (bands at 126 k-points) on 16 vCPUs (AMD EPYC).", "PBEsol+U DFPT permittivity and Born charges with their ground state (36 atoms, 24 k-points, further k-points of its own for the field's response, spin-polarised): 76 s on 16 vCPUs (AMD EPYC).", "phonopy, phonon spectrum and thermal properties from given force constants (36 atoms): 15 s on 4 vCPUs (AMD EPYC).", "phonopy, phonon density of states from given force constants (36 atoms): 6 s on 4 vCPUs (AMD EPYC).", "phonopy, phonon dispersion from given force constants (36 atoms): 2 s on 4 vCPUs (AMD EPYC).", "Together these used 38 vCPU-hours."]}}